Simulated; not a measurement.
{"formula": "Mg14ZnMnO16", "space_group": "Pmmm", "property": "magnetic ground state among collinear orders", "method": {"name": "r²SCAN+U (U = 1.7 eV on Mn)", "program": "dft", "known_error": "On oxides and halides with a U in our tests, it told rightly whether a magnet has a net moment or is an antiferromagnet in 158 of 184, missed measured ordered moments by 0.3 μB on average, and gave an order to 10 of 11 that really have none. Its competing phases and elements may have used any of our builds. Put on one zero, their energies agreed within 0.13 meV per atom in nine of ten, but about one magnetic run in fifty ended in another state."}, "notes": ["The moments are spins alone, and a site's is that within a sphere whose radius is about 0.4 of its atom's shortest bond.", "A label such as O6 counts that element's sites, in the structure's order.", "In our tests on oxides of divalent Mn or Ni, the gap in r²SCAN with a U was mostly too narrow, by up to 1.8 eV."], "caution": "Some of these results are doubtful; see the notes after them.", "structure": {"cell": {"a": 4.229, "b": 8.45, "c": 8.464}, "sites": [["Mg", "1a", 0, 0, 0], ["Mg", "1e", 0, 0.5, 0], ["Mg", "2o", 0.5, 0.2497, 0], ["Mg", "2p", 0.5, 0.2475, 0.5], ["Mg", "2s", 0.5, 0, 0.2498], ["Mg", "2t", 0.5, 0.5, 0.2479], ["Mg", "4u", 0, 0.2487, 0.2488], ["Zn", "1c", 0, 0, 0.5], ["Mn", "1g", 0, 0.5, 0.5], ["O", "1b", 0.5, 0, 0], ["O", "1d", 0.5, 0, 0.5], ["O", "1f", 0.5, 0.5, 0], ["O", "1h", 0.5, 0.5, 0.5], ["O", "2m", 0, 0.2494, 0], ["O", "2n", 0, 0.2448, 0.5], ["O", "2q", 0, 0, 0.245], ["O", "2r", 0, 0.5, 0.2426], ["O", "4v", 0.5, 0.25, 0.2508]], "relaxed_in": "r²SCAN+U (U = 1.7 eV on Mn)", "starting_structure": "a calculated one from the Materials Project"}, "values": {"magnetic_order": "antiferromagnetic", "kind_of_order_is_decided_in_this_method": true, "net_moment_μB_per_formula_unit": 0.0, "site_moments_μB": {"Mn": [4.14, -4.14], "O6": [0.04, -0.04], "O8": [0.04, -0.04]}, "list_of_orders": [{"order": "the ground state's order (spins opposed in all of the Mn–Mn pairs at 4.23 Å and none at 8.46 Å)", "energy_meV_per_magnetic_atom": -28}, {"order": "spins opposed in all of the Mn–Mn pairs at 4.23 Å and half at 8.46 Å", "energy_meV_per_magnetic_atom": -28}, {"order": "spins opposed in all of the Mn–Mn pairs at 4.23 Å and all at 8.46 Å", "energy_meV_per_magnetic_atom": -27}, {"order": "spins opposed in none of the Mn–Mn pairs at 4.23 Å and half at 8.46 Å", "energy_meV_per_magnetic_atom": 0.0}, {"order": "parallel spins", "energy_meV_per_magnetic_atom": 0}]}, "ground_state": {"method": "r²SCAN+U", "program": "dft", "energy_above_hull_meV_per_atom": 13}, "notes_on_the_results": {"notes": ["By their coarse meshes of k-points, the list's energies can be several meV off.", "Spins are opposed in all of the Mn–Mn pairs at 4.23 Å. The spins form alternating (100) layers, 4.2 Å apart. The pairs that O bridges at over 140° are Mn–O–Mn at 4.23 Å (180°), all opposed.", "This is the lowest state found from eight collinear starts. The list's distances and energies, per Mn, are from rougher runs with fewer k-points, on the structure relaxed from parallel spins. With the full k-points, and relaxed only where that promised a gain, this state lies 28 meV per Mn below parallel spins. Relaxing this order promised next to no gain, so its structure is the one to which the parallel start relaxed. The list leaves out further states, from 0.0 up."]}}